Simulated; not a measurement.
{"material": "AlN with Mg on 12.5% of the cation sites and Ti on 12.5% of the cation sites, stress-free", "series": ["AlN with n Mg on cation sites and n Ti on cation sites, in a cell of 48 formula units, stress-free: the number n changes", "AlN with 6 X on cation sites and 6 Ti on cation sites, in a cell of 48 formula units, stress-free: the element X changes", "AlN with 6 Mg on cation sites and 6 X on cation sites, in a cell of 48 formula units, stress-free: the element X changes"], "method": "Plane-wave PAW DFT in our DFT code, with static nuclei, in a neutral periodic cell of 48 formula units, Al36Mg6Ti6N48. Structures were searched with the learned potential PET-MAD, which also proposed the steps, and relaxed on r²SCAN+rVV10's forces at the k-point (¼, ¼, ¼). Values in r²SCAN, PBEsol and LDA are each relaxed again in that functional, on its own lattice, and HSE06's are single points on the r²SCAN+rVV10 structures. Energies, gaps and charges are taken on four k-points that include Γ, after a search for lower electronic states, which also tries spin in the main method, and in the others if the gap is narrow. A gap is between the last filled and the first empty level there, a defect's included. The smooth cutoff is centred at 570 eV, or 510 eV in HSE06. The cell's size and c/a are free, and it keeps its hexagonal or cubic shape. The cations are in one fixed quasi-random arrangement. Coordinations are Hoppe's effective ones, with their weighted bond lengths. The layered structure is the wurtzite's own cell, relaxed with each column's mean buckling held at zero, so it needn't be a minimum. Rock salt and zinc blende have a quasi-random arrangement of their own. Two cells' levels are lined up by the mean electrostatic potential at their N atoms. There is no vibrational, surface or interface energy.", "known_errors": ["The checks against measurements give mean differences, for r²SCAN+rVV10 unless another method is named. Our marks were set beforehand. A value's is in brackets, and changes between compositions or stresses have to be within 50% of their size, with 80% going the right way.", "The lattice constant a, against AlScN and GaScN films: 0.8% off on 13 values (mark 1%); the changes are 31% off; 9 of 9 go the right way. This met our marks.", "The ratio c/a, against AlScN, AlBN, GaScN and ZnMgO films: 0.9% off on 20 values (mark 1.5%); the changes are 33% off; 12 of 12 go the right way. This met our marks.", "The HSE06 gap, against AlScN, AlBN, AlYN and ZnMgO films: 12% off on 13 values (mark 10%); the changes are 39% off; 7 of 8 go the right way. This missed our marks.", "The dopant's share past which rock salt is lower than wurtzite, against where it first appears in films: 33% off on 4 values (mark 25%). This missed our marks. It's 49% against 35 to 40% in AlScN, 37% against 58% in ZnMgO, and 19% against 30% in AlCrN.", "Other dopants weren't checked, nor the effects of vacancies or strain.", "VASP's r²SCAN+rVV10 differs by 1% on 7 energies (of 339 meV per formula unit on average).", "In undoped crystals, on 33 energies (of 350 meV per formula unit on average), the differences from the RPA are 3% for r²SCAN+rVV10, 5% for r²SCAN, 9% for PBEsol, 6% for LDA and 4% for HSE06.", "A doped cell's stress-free phases are searched twice, the second time harder. So a lower form may remain.", "Another quasi-random arrangement of the dopants changed 36 energies between phases by 5% on average, and 27 meV per formula unit at most."], "energy_over_the_wurtzite_phase_meV_per_formula_unit": {"layered hexagonal (held flat)": {"r²SCAN+rVV10": 95.9, "r²SCAN": 107.0, "PBEsol": 67.3, "LDA": 56.8, "HSE06": 98.2, "methods_agree_on_the_sign": "yes"}, "rock salt": {"r²SCAN+rVV10": 132.6, "r²SCAN": 176.5, "PBEsol": 57.3, "LDA": 33.0, "HSE06": 136.7, "methods_agree_on_the_sign": "yes"}, "zinc blende": {"r²SCAN+rVV10": 36.5, "r²SCAN": 36.6, "PBEsol": 32.9, "LDA": 33.6, "HSE06": 39.9, "methods_agree_on_the_sign": "yes"}}, "lowest_of_these": {"r²SCAN+rVV10": "wurtzite", "r²SCAN": "wurtzite", "PBEsol": "wurtzite", "LDA": "wurtzite", "HSE06": "wurtzite"}, "changes": {"from": "AlN, stress-free", "the layered hexagonal (held flat) phase's energy over the wurtzite phase's, in meV per formula unit": {"r²SCAN+rVV10": -121.5, "r²SCAN": -120.4, "PBEsol": -117.4, "LDA": -124.4, "HSE06": -117.7, "methods_agree_on_the_sign": "yes"}, "the rock salt phase's energy over the wurtzite phase's, in meV per formula unit": {"r²SCAN+rVV10": -168.3, "r²SCAN": -165.7, "PBEsol": -151.4, "LDA": -161.0, "HSE06": -153.7, "methods_agree_on_the_sign": "yes"}, "the zinc blende phase's energy over the wurtzite phase's, in meV per formula unit": {"r²SCAN+rVV10": -11.4, "r²SCAN": -11.7, "PBEsol": -11.6, "LDA": -11.5, "HSE06": -12.4, "methods_agree_on_the_sign": "yes"}, "the wurtzite phase's gap, in eV": {"r²SCAN+rVV10": -3.18, "r²SCAN": -3.19, "PBEsol": -2.64, "LDA": -2.97, "HSE06": -3.01, "methods_agree_on_the_sign": "yes"}, "the wurtzite phase's last filled and first empty levels, in eV": {"HSE06": [0.95, -2.05]}}, "phases": {"wurtzite": {"search": "PET-MAD relaxed 51 starts, of which 51 kept this phase, and r²SCAN+rVV10 refined 2.", "r²SCAN+rVV10": {"a_A": 3.169, "c_A": 4.984, "c_over_a": 1.572, "mean_u": 0.3865, "least_and_most_buckling_of_a_column_A": [0.42, 0.65], "volume_per_cation_site_A3": 21.68, "by_element": {"Al": {"coordination": 3.9, "bond_A": 1.892, "bader_charge_e": 2.5}, "Ti": {"coordination": 3.9, "bond_A": 1.922, "bader_charge_e": 2.04}, "Mg": {"coordination": 3.9, "bond_A": 2.044, "bader_charge_e": 1.7}, "N": {"coordination": 3.9, "bond_A": 1.908, "bader_charge_e": -2.34}}}, "r²SCAN": {"a_A": 3.173, "c_A": 4.994}, "PBEsol": {"a_A": 3.178, "c_A": 4.986}, "LDA": {"a_A": 3.153, "c_A": 4.941}, "gap_eV": {"r²SCAN+rVV10": 1.71, "r²SCAN": 1.71, "PBEsol": 1.47, "LDA": 1.45, "HSE06": 2.62}}, "layered hexagonal (held flat)": {"r²SCAN+rVV10": {"a_A": 3.345, "c_A": 4.178, "c_over_a": 1.249, "mean_u": 0.5, "least_and_most_buckling_of_a_column_A": [0.0, 0.0], "volume_per_cation_site_A3": 20.24, "by_element": {"Al": {"coordination": 4.6, "bond_A": 1.952, "bader_charge_e": 2.52}, "Ti": {"coordination": 4.7, "bond_A": 1.979, "bader_charge_e": 2.06}, "Mg": {"coordination": 4.9, "bond_A": 2.076, "bader_charge_e": 1.71}, "N": {"coordination": 4.6, "bond_A": 1.968, "bader_charge_e": -2.36}}}, "r²SCAN": {"a_A": 3.349, "c_A": 4.184}, "PBEsol": {"a_A": 3.355, "c_A": 4.179}, "LDA": {"a_A": 3.329, "c_A": 4.137}, "gap_eV": {"r²SCAN+rVV10": 1.39, "r²SCAN": 1.39, "PBEsol": 1.12, "LDA": 1.09, "HSE06": 2.28}, "last_filled_and_first_empty_levels'_shifts_from_the_wurtzite_phase_eV": {"HSE06": [0.46, 0.12]}}, "rock salt": {"search": "PET-MAD relaxed 51 starts, of which 51 kept this phase, and r²SCAN+rVV10 refined 2.", "r²SCAN+rVV10": {"a_A": 4.097, "volume_per_cation_site_A3": 17.2, "by_element": {"Al": {"coordination": 5.9, "bond_A": 2.033, "bader_charge_e": 2.54}, "Ti": {"coordination": 5.9, "bond_A": 2.05, "bader_charge_e": 2.1}, "Mg": {"coordination": 6.0, "bond_A": 2.115, "bader_charge_e": 1.71}, "N": {"coordination": 5.9, "bond_A": 2.044, "bader_charge_e": -2.38}}}, "r²SCAN": {"a_A": 4.103}, "PBEsol": {"a_A": 4.104}, "LDA": {"a_A": 4.069}, "gap_eV": {"r²SCAN+rVV10": 1.43, "r²SCAN": 1.45, "PBEsol": 1.1, "LDA": 1.06, "HSE06": 2.26}, "last_filled_and_first_empty_levels'_shifts_from_the_wurtzite_phase_eV": {"HSE06": [0.14, -0.22]}}, "zinc blende": {"search": "PET-MAD relaxed 51 starts, of which 51 kept this phase, and r²SCAN+rVV10 refined 2.", "r²SCAN+rVV10": {"a_A": 4.432, "volume_per_cation_site_A3": 21.76, "by_element": {"Al": {"coordination": 4.0, "bond_A": 1.896, "bader_charge_e": 2.49}, "Ti": {"coordination": 3.9, "bond_A": 1.915, "bader_charge_e": 2.02}, "Mg": {"coordination": 4.0, "bond_A": 2.046, "bader_charge_e": 1.69}, "N": {"coordination": 3.9, "bond_A": 1.911, "bader_charge_e": -2.33}}}, "r²SCAN": {"a_A": 4.438}, "PBEsol": {"a_A": 4.44}, "LDA": {"a_A": 4.404}, "gap_eV": {"r²SCAN+rVV10": 2.19, "r²SCAN": 2.2, "PBEsol": 1.86, "LDA": 1.85, "HSE06": 3.02}, "last_filled_and_first_empty_levels'_shifts_from_the_wurtzite_phase_eV": {"HSE06": [-0.29, 0.1]}}}, "r²SCAN+rVV10_structure_of_the_wurtzite_phase": {"cell_A": [[9.508, 0.0, 0.0], [0.0, 10.979, 0.0], [0.0, 0.0, 9.968]], "fractional_positions": {"Al": "0.9965 0.0003 0.9997; 0.1641 0.2510 0.0006; 0.0026 0.1637 0.2520; 0.1634 0.4113 0.2518; 0.9991 0.9993 0.5028; 0.1642 0.2482 0.5041; 0.9995 0.1670 0.7499; 0.1607 0.4137 0.7489; 0.9996 0.4983 0.9967; 0.9985 0.6677 0.2555; 0.1651 0.9237 0.2555; 0.9979 0.5010 0.5059; 0.1585 0.7549 0.5061; 0.9955 0.6667 0.7475; 0.1650 0.9171 0.7470; 0.3313 0.1668 0.2534; 0.5002 0.4110 0.2526; 0.5021 0.2464 0.5055; 0.3301 0.4965 0.0030; 0.5043 0.7503 0.9939; 0.5020 0.9260 0.2555; 0.5055 0.7558 0.5035; 0.5008 0.9137 0.7512; 0.8353 0.2487 0.9959; 0.6666 0.1619 0.2540; 0.6684 0.9985 0.5027; 0.8338 0.2446 0.5040; 0.6678 0.1654 0.7467; 0.8337 0.4153 0.7505; 0.6684 0.5003 0.9945; 0.8332 0.7534 0.9960; 0.8336 0.9229 0.2541; 0.6704 0.4999 0.5061; 0.8362 0.7539 0.5037; 0.6715 0.6684 0.7495; 0.8356 0.9179 0.7514", "Ti": "0.1622 0.7511 0.9926; 0.5008 0.2523 0.9960; 0.3318 0.6687 0.2417; 0.3303 0.4974 0.4963; 0.8355 0.4133 0.2475; 0.6698 0.6692 0.2474", "Mg": "0.3370 0.9988 0.9946; 0.3334 0.9998 0.4993; 0.3332 0.1637 0.7446; 0.5025 0.4160 0.7450; 0.3344 0.6707 0.7473; 0.6680 0.9973 0.9960", "N": "0.9993 0.0015 0.1913; 0.1627 0.2508 0.1925; 0.9987 0.1656 0.4410; 0.1572 0.4169 0.4399; 0.9990 0.0029 0.6925; 0.1524 0.2553 0.6898; 0.0001 0.1670 0.9432; 0.1646 0.4186 0.9435; 0.0024 0.5023 0.1915; 0.1602 0.7522 0.1927; 0.9974 0.6638 0.4433; 0.1513 0.9106 0.4396; 0.9973 0.5006 0.6946; 0.1520 0.7525 0.6936; 0.9937 0.6616 0.9423; 0.1539 0.9116 0.9414; 0.3323 0.0007 0.2073; 0.5030 0.2491 0.1960; 0.3321 0.1836 0.4404; 0.5078 0.4182 0.4424; 0.3325 0.9849 0.7029; 0.5126 0.2446 0.6876; 0.3323 0.1811 0.9535; 0.4989 0.4245 0.9560; 0.3316 0.4951 0.2006; 0.5019 0.7529 0.1926; 0.3317 0.6727 0.4376; 0.5142 0.9111 0.4399; 0.3188 0.4949 0.6781; 0.5150 0.7493 0.6873; 0.3344 0.6631 0.9644; 0.5031 0.9028 0.9366; 0.6693 0.0008 0.2021; 0.8344 0.2476 0.1917; 0.6696 0.1665 0.4424; 0.8346 0.4146 0.4398; 0.6711 0.9993 0.6936; 0.8349 0.2510 0.6929; 0.6711 0.1767 0.9379; 0.8345 0.4162 0.9463; 0.6652 0.4982 0.1921; 0.8374 0.7525 0.1923; 0.6712 0.6646 0.4376; 0.8350 0.9160 0.4439; 0.6817 0.5070 0.6908; 0.8344 0.7515 0.6922; 0.6705 0.6644 0.9466; 0.8456 0.9107 0.9388"}}, "run_times": ["one phase's search with PET-MAD, and its r²SCAN+rVV10 relaxations in our DFT code, 6 runs (96 atoms): 109 to 216 s each on 8 vCPUs (AMD EPYC).", "one route's r²SCAN+rVV10 relaxations and elastic bands in our DFT code, with starts and steps from PET-MAD (96 atoms): 697 s on 8 vCPUs (AMD EPYC).", "r²SCAN+rVV10 single points in our DFT code, with a search for lower electronic states and Bader charges (96 atoms): 389 s on 16 vCPUs (AMD EPYC).", "the phases, bands and saddle relaxed again in r²SCAN, in our DFT code, with steps from PET-MAD (96 atoms): 510 s on 8 vCPUs (AMD EPYC).", "r²SCAN single points in our DFT code, with a search for lower electronic states (96 atoms): 138 s on 16 vCPUs (AMD EPYC).", "the phases, bands and saddle relaxed again in PBEsol, in our DFT code, with steps from PET-MAD (96 atoms): 427 s on 8 vCPUs (AMD EPYC).", "PBEsol single points in our DFT code, with a search for lower electronic states (96 atoms): 52 s on 16 vCPUs (AMD EPYC).", "the phases, bands and saddle relaxed again in LDA, in our DFT code, with steps from PET-MAD (96 atoms): 477 s on 8 vCPUs (AMD EPYC).", "LDA single points in our DFT code, with a search for lower electronic states (96 atoms): 50 s on 16 vCPUs (AMD EPYC).", "HSE06 single points in our DFT code, with a search for lower electronic states (96 atoms): 55 s on one H200."]}